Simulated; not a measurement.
{"formula": "Gd3NbO7", "space_group": "Pnma", "property": "electric field gradients and quadrupole couplings", "method": {"name": "r²SCAN", "program": "dft", "known_error": "In our tests on 74 crystals, none a known magnet or with a U, 83 quadrupole couplings lay typically 10% from the measured ones, but small ones can be far off, and in four salts with nearly degenerate d orbitals Fe's Mössbauer splittings were mostly 1.6 to 3 times too large."}, "notes": ["The gradients are for atoms at rest. Vzz is the tensor's principal value of largest size. A coupling is the size of eQVzz/h, for the isotope's tabulated quadrupole moment Q (Stone, IAEA, INDC(NDS)-0833, 2021). A site's number counts its element's sites in the structure's order.", "Spin–orbit coupling is left out, which can move the gradients at and beside Gd. In our tests it moved some heavy elements' by next to nothing, and Bi's in Bi₂Se₃ by over half.", "The gradient at Gd1 and Gd2 is less sure than the known error says: in our tests on three metals, Gd's was 0.4 to 1.6 times the measured one.", "The gradients are those of the magnetic state, whose order, uneven filling of the orbitals or slight distortion can give a site a gradient or an asymmetry that the structure's symmetry forbids. Where it makes a site's atoms differ, the largest is given. An NQR line leaves out the hyperfine field of that order, which would split it.", "The remaining notes are on the crystal's structure and ground state.", "In a wide-gap oxide of Ti, V, Nb, Ta, Mo or W, the gap in r²SCAN is typically 0 to 15% below the measured edge of absorption, by our tests.", "r²SCAN can choose the wrong magnetic order, or give one to a crystal that really has none."], "caution": "Some of these results are doubtful; see the notes after them.", "values": {"sites": {"Gd1": {"Vzz_1e21_V_per_m2": 23.0, "asymmetry": 0.48, "isotope": "155Gd", "quadrupole_coupling_size_MHz": 706, "highest_NQR_line_MHz": 366}, "Gd2": {"Vzz_1e21_V_per_m2": 17.4, "asymmetry": 0.94, "isotope": "155Gd", "quadrupole_coupling_size_MHz": 534, "highest_NQR_line_MHz": 304}, "Nb": {"Vzz_1e21_V_per_m2": 6.46, "asymmetry": 0.24, "Vzz_axis": "at 66° to its shortest bond (to O)", "isotope": "93Nb", "quadrupole_coupling_size_MHz": 50.0, "highest_NQR_line_MHz": 8.3}, "O1": {"Vzz_1e21_V_per_m2": 1.39, "asymmetry": 0.76, "isotope": "17O", "quadrupole_coupling_size_MHz": 0.858, "highest_NQR_line_MHz": 0.236}, "O2": {"Vzz_1e21_V_per_m2": -1.1, "asymmetry": 0.53, "isotope": "17O", "quadrupole_coupling_size_MHz": 0.679, "highest_NQR_line_MHz": 0.194}, "O3": {"Vzz_1e21_V_per_m2": -1.59, "asymmetry": 0.45, "isotope": "17O", "quadrupole_coupling_size_MHz": 0.983, "highest_NQR_line_MHz": 0.284}, "O4": {"Vzz_1e21_V_per_m2": 1.3, "asymmetry": 0.61, "isotope": "17O", "quadrupole_coupling_size_MHz": 0.804, "highest_NQR_line_MHz": 0.227}}}, "structure": {"cell": {"a": 7.479, "b": 10.679, "c": 7.543}, "sites": [["Gd", "4c", 0.0138, 0.25, 0.2066], ["Gd", "8d", 0.2495, 0.5227, 0.0399], ["Nb", "4c", 0.0037, 0.25, 0.7471], ["O", "4c", 0.2479, 0.25, 0.6652], ["O", "8d", 0.0376, 0.126, 0.9521], ["O", "8d", 0.0431, 0.6121, 0.4087], ["O", "8d", 0.2428, 0.6169, 0.7706]], "relaxed_in": "r²SCAN", "starting_structure": "a calculated one from the Materials Project"}, "ground_state": {"method": "r²SCAN", "program": "dft", "energy_above_hull_meV_per_atom": 6, "magnetic_order": "antiferromagnetic", "kind_of_order_is_decided_in_this_method": false}, "notes_on_the_results": {"notes": ["By Löwdin's projections, Nb's d orbitals hold 3.05 electrons, and dxy + dx²−y² − (dxz + dyz)/2 − dz² is +0.07, with z along the axis of Vzz. These counts move charge from anions to cations, so they compare only between sites with like neighbours, and to about 0.03 electron. A positive imbalance makes Vzz more positive, but uneven p orbitals, which aren't counted, often outweigh it.", "Where the asymmetry is near 1, Vzz's sign and axis say little.", "The remaining notes are on the crystal's structure and ground state.", "The crystal lies 6 meV per atom above another structure of this formula, one from the Materials Project in space group C222_1.", "The magnetic order is undecided, since the lowest states are too close to rank with confidence.", "The gap depends on the order: in r²SCAN and on the same k-points, another state, with a net moment of 7.0 μB per formula unit, has a gap that is 0.12 eV narrower."]}, "run_times": {"this_property": ["r²SCAN single point with electric field gradients (44 atoms, 72 k-points, spin-polarised): 2.3 min on 16 vCPUs (AMD EPYC).", "r²SCAN single point (44 atoms, 72 k-points, spin-polarised): 2.9 min on 16 vCPUs (AMD EPYC).", "Together these used 83 vCPU-minutes."]}}